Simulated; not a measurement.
{"formula": "Li2MnSbSe4", "space_group": "P2/m", "property": "orbital make-up of the electronic states", "method": {"name": "r²SCAN, with Löwdin's projections of the states", "program": "our DFT code", "known_error": "In our tests on 61 crystals, our DFT code and VASP agreed within 0.05 eV on a centre and 1 point on a share nine times in ten, but another choice of orbitals often changes a share by 10 to 60% of itself, and typically moves a centre by 0.1 eV, or by 0.3 for an early metal's d and 0.7 for a metal's p."}, "notes": ["Our DFT code projects the states on free atoms' orbitals, made orthogonal by Löwdin's method, and our own script averages over energy, so counts and shares are approximate.", "A shell's centre is the mean energy of the middle 80% of its filled states, over all its element's atoms, and its marks are the means around their 10% and 90% points. Its count includes its share of the bonds, so a formally empty shell has one too.", "Energies are from the Fermi level, and states are counted down to −12 eV, or −17 for Sb 5s, Sb 5p and Se 4p. A shell may have gaps between its marks, so its centre is a mean and needn't be a level. Weight in a distant band can pull a mark far out, and the centre too.", "Densities of states are of both spins, and are converged to about 5%, except beside narrow peaks and in dips. Those at the Fermi level are averaged over about 0.1 eV, so beside a steep edge they take in its tail.", "The rest of the states lies in shells that aren't named, such as most elements' outer s, or in no orbital, as between the atoms. Most metals' empty p shells aren't projected on, so their neighbours' counts and shares take in part of that weight.", "These states are calculated without spin–orbit coupling, which would split Sb 5p and Se 4p.", "The remaining notes are on the crystal's structure and ground state.", "A non-collinear magnetic order, of which none was calculated, may be lower.", "Without a U, r²SCAN can turn an insulating sulfide or selenide with moments into a metal, as r²SCAN did GaV₄S₈ in our tests, though most such metals had no gap in HSE06 either.", "r²SCAN can give a metal moments that are too large, or that the real one lacks, and can choose the wrong order."], "structure": {"cell": {"a": 6.787, "b": 3.852, "c": 6.858, "beta": 109.87}, "sites": [["Li", "1a", 0, 0, 0], ["Li", "1e", 0.5, 0.5, 0], ["Mn", "1f", 0, 0.5, 0.5], ["Sb", "1g", 0.5, 0, 0.5], ["Se", "2m", 0.2314, 0, 0.7321], ["Se", "2n", 0.2413, 0.5, 0.2424]], "relaxed_in": "r²SCAN", "starting_structure": "a calculated one from the Alexandria database"}, "values": {"filled_shells": {"Mn 3d": {"electrons_per_atom": 5.3, "centre_eV": -3.2, "lower_mark_eV": -4.2, "upper_mark_eV": -1.4}, "Sb 5s": {"electrons_per_atom": 1.8, "centre_eV": -8.62, "lower_mark_eV": -13.8, "upper_mark_eV": -0.8}, "Sb 5p": {"electrons_per_atom": 2.4, "centre_eV": null, "lower_mark_eV": null, "upper_mark_eV": -2.5}, "Se 4p": {"electrons_per_atom": 4.8, "centre_eV": -2.73, "lower_mark_eV": -5.0, "upper_mark_eV": -0.9}}, "states_at_the_fermi_level_per_eV_per_atom": 0.42, "mean_states_per_eV_per_atom_in_ranges_from_the_fermi_level": {"−1.5 to 0 eV": 0.42, "−0.3 to 0 eV": 0.43, "0 to 0.3 eV": 0.31, "0 to 1.5 eV": 0.083}, "shares_at_the_fermi_level_percent": {"Se 4p": 71, "Mn 3d": 13, "Sb 5s": 10, "Sb 5p": 1, "the rest": 4}, "states_at_the_fermi_level_per_eV_per_atom_of_its_element": {"Mn 3d": 0.45, "Sb 5s": 0.34, "Sb 5p": 0.034, "Se 4p": 0.6}}, "ground_state": {"method": "r²SCAN", "program": "our DFT code", "energy_above_hull_meV_per_atom": 33, "magnetic_order": "ferromagnetic"}, "notes_on_the_results": {"notes": ["Part of Sb 5p lies far down, among the s bands, which pull its lower mark down to −12.8 eV, and can pull its centre too, which comes out at −5.08 eV, so neither is given as a value.", "Within 1.5 eV of the Fermi level the density of states, per eV and atom and averaged over about 0.1 eV, is highest (0.70) at the lower end of that range. Within 1.5 eV of the Fermi level it is lowest (0.000) at +1.15 eV."]}, "run_times": {"this_property": ["Our DFT code, r²SCAN single point with density of states, 2 runs (8 atoms, 1,870-point k-mesh for the density of states, spin-polarised): 1.7 min (324 k-points) and 2.9 min (1,134 k-points) on 16 vCPUs (Intel Xeon)."]}}